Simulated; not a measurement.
{"title": "A matched pair for the selective deposition of HfO₂: HfCl₄, with EtOH as the inhibitor, on Co(0001) and on SiO₂", "precursor": "HfCl₄ [hafnium tetrachloride]", "inhibitor": "EtOH [ethanol]", "co-reactant": "H₂O [water]", "series": ["Selective deposition: HfCl₄ [hafnium tetrachloride], after EtOH [ethanol], on two surfaces. The first is each member in turn, and the second is amorphous SiO₂ with 4.1 OH per nm²", "Selective deposition: HfCl₄ [hafnium tetrachloride], after each inhibitor, on two surfaces. The first is bare Co(0001), and the second is amorphous SiO₂ with 4.1 OH per nm²"], "method": "Plane-wave PAW DFT, on periodic slabs. Learned potentials quenched any glass and proposed the poses and paths, and r²SCAN+rVV10 refined the lowest, so it gives the structures, bond lengths and charges. The other functionals' energies are single points on those structures, with hybrids only where the slab has a gap. A lower pose or path may exist, and only a few sorts of first reaction were searched. On a layer those were up to three sorts at what is left of the surface, and one attack on the inhibitor.", "known_errors": "Such calculations failed our test of whether they predict a measured selectivity. A kinetic rule, which we fixed beforehand, turned their energies into a call of growth on one surface, on the other, or with no selectivity. It was right for 22 of 50 published cases (44%), where always saying “no selectivity” is right for 25. Of the 25 selective cases it got 6 and had 3 backwards, and it called 9 of the other 25 selective. Where all the functionals agreed it was right for 19 of 38. On 24 further cases it got 11, as does that same guess. This tests the slabs, the energies and that rule together, and says nothing of any one energy's accuracy. The simpler comparisons of rates that are given here weren't tested themselves, and neither they nor the methods' agreement should be read as a forecast of whether or where a film grows. Each surface is one small, ideal patch, which is taken to stay as it is. A rate is that of the most reactive site that was found, however scarce, so a face with few such sites can seem as reactive as one with many. Steps, grain boundaries, dirt, later reactions, the precursor's decomposition in the gas and the growth of nuclei are left out, so a ratio of first steps' rates isn't a film's selectivity. This method's transition states missed our check against measurements: r²SCAN+rVV10 put 18 of 19, mostly of small molecules on silicon and metals, lower against the gas than experiments do, and was off by 0.38 eV on average (76% of their mean size, or 3.7 decades in a rate at 250 °C), and rev-vdW-DF2 by 0.30 eV (59%). A second check judged r²SCAN+rVV10's mean errors by pass marks that we fixed beforehand. Its measurements are mostly of small molecules, and its desorptions mostly of weakly bound ones, near 200 K. The 55 free-energy barriers to desorption from metals were 22% off, mostly too high, which passes, but is no better than guessing one value for all (rev-vdW-DF2 was 30% off, mostly too low, and misses). Without Au and Ag r²SCAN+rVV10's error is 32%, which would miss. The 31 on bare oxides and graphite were 18% off, which passes (rev-vdW-DF2 was 29% off, and misses). The 20 prefactors of desorption were 1.5 decades off, mostly too high, which only just passes, but is no better than guessing one value for all. The 16 free-energy barriers to a first reaction on metals were 26% off, mostly too low, which misses (rev-vdW-DF2 was 26% off, mostly too low, and misses). The 14 free-energy barriers to a layer's decomposition on metals were 51% off, mostly too high, which misses, and is no better than guessing one value for all (rev-vdW-DF2 was 50% off, and misses). The worst was four times too high, in a perfect layer that left its fragments no free site, and 3 more layers gave no value. The 10 chances that a precursor reacts at a collision were 4.2 decades off, too high in 8, which misses, and is no better than guessing one value for all (rev-vdW-DF2 was 4.0 decades off, too high in 8, and misses). About half of those references are our estimates from the dose that saturates a face, whereas the calculation is for its best site. The 12 chances that H₂ or CH₄ reacts at a collision with a metal were 1.6 decades off, too high in 12, which passes (rev-vdW-DF2 was 1.0 decades off, too high in 10, and passes). The 43 full layers' densities were 27% off, which misses. On metals the outcome was right for 42 of 43 molecules that react on heating, and 18 of 27 that leave whole, which misses. Another 5 of its slowest cases hadn't ended. No rate was checked for a precursor of Mo, Ru or Hf, on a native oxide, or for any precursor on a layer. The SiO₂ slab isn't in its lowest form. The values here count from the slab as it was prepared, unless they say otherwise.", "definitions": "Energies are electronic ones, in eV, with no zero-point term. A binding energy, a top and a reaction energy count from the surface and the molecule apart, and are negative where they lie lower. A reaction's top is its highest saddle, or what stands in for one, and its products may lie higher still. Its barrier is that top above the whole molecule's bound state, as it's given. No barrier was searched between that state and the gas or a path's start, so the desorption barrier is taken as the binding's size. A reaction's values are those of the site where its path was followed, and its product may lie lower at another. A table of the fastest reaction's rates takes each method's own fastest at each temperature. But on a layer each reaction's way in from the gas was followed too, and gives the top where it's the harder step. A layer's loss counts from the intact layer, with any co-reactant apart. It's that of one of the better-held molecules, so a weaker one may go sooner, and the last ones later. A method that has no value for it is given r²SCAN+rVV10's in the fates. Those and the uptakes are a freshly dosed layer's, before any co-reactant. A star marks what is bound to the surface, and ·H a molecule or ligand that has taken up a hydrogen.", "rates": {"about": "Rates are by transition-state theory, from each named method's energies on r²SCAN+rVV10's structures, with a value for each temperature. The spread is the range of the methods' logarithms. rev-vdW-DF2 and optB88-vdW are close kin, so their agreement shows little. Gases are ideal, with their translation, rigid rotation, symmetry number and spin. Calculated vibrations are r²SCAN+rVV10's harmonic ones, of the whole molecule and of the surface's light atoms that it engages. A small imaginary one counts as real, and any under 50 cm⁻¹ is raised to that. Vibrations from the clean face are r²SCAN+rVV10's harmonic ones for the same sort of state without the inhibitor, so they leave out any entropy that crowding takes. Estimated vibrations come from a rule of ours, which turns a gas's rigid motions into soft vibrations and is fitted to calculated ones, so their prefactors are only typical ones. On 919 calculated states, most of them outside that fit, it misses the free energy's thermal part by 12% on average (about 13-fold in a rate at 280 °C), and by far more with bulky ligands, so it's shifted to match a like calculated state where there is one. Every site is taken to cover 0.2 nm², to match the calculated one, to ignore its neighbours and to trap each molecule that strikes it while it's empty. Desorption follows from that by detailed balance. “At once” marks a constant over kT/h, about 10¹³ s⁻¹, where this theory fails and no spread is given. A reaction's rate is how fast an unreacted site is converted for good, if that were its only reaction. A product can fall back until its by-product leaves, or until a further step uses it up, which is assumed to take a second. Only the time that a site spends unreacted is counted, so a rate can exceed that step's. A layer's group that leaves as a molecule counts as lost only once it's in the gas. An H atom that splits off an arriving molecule on a metal is assumed not to return. The rate includes the wait for a molecule, so it can't exceed the collisions, and methods that all reach that limit may still differ on the barrier. Tunnelling, other conformers and a weakly bound molecule's free gliding are left out, so the spread isn't the whole error. These are single steps on an ideal face, and not rates of growth.", "celsius": [150, 250, 350], "pressures_Pa": {"precursor": 10, "inhibitor": 100, "co-reactant": 100}}, "surfaces": {"Co(0001)": {"is": "bare Co(0001)", "work_function_eV": {"r²SCAN+rVV10": 5.11}}, "SiO₂": {"is": "amorphous SiO₂ with 4.1 OH per nm²", "note": "This is one patch of 1.5 nm² of one glass, whose sites differ from each other and from other patches'. It has strained small rings, and hollows about 5 Å deep.", "slab's_band_edges_from_the_vacuum_eV": {"r²SCAN+rVV10": {"highest_filled": -8.15, "lowest_empty": -1.93}, "HSE06-D3(BJ)": {"highest_filled": -9.09, "lowest_empty": -1.75}}}}, "precursor_on_the_clean_surfaces": {"Co(0001)": {"cell": "0.84 nm², 64 atoms before the gas, 3×3 k-points and 510 eV", "whole_molecule": {"held_by": "7 bonds between its Hf and the face's Co and 6 bonds between its Cl and the face's Co", "shortest_distances_Å": {"its Hf to the face's Co": 2.31, "its Cl to the face's Co": 2.52}, "its_most_stretched_bond": "Hf–Cl, by 11%", "bader_charge_of_the_bound_molecule_e": -0.55, "binding_energy_eV": {"r²SCAN+rVV10": -2.2, "rev-vdW-DF2": -1.86, "optB88-vdW": -1.86, "spread": "0.34 eV (15%)"}, "vibrations": "calculated", "desorption": {"log10_prefactor_per_second_at_250_C": 16.7, "log10_rate_constant_per_second": {"r²SCAN+rVV10": [-8.2, -3.4, -0.2], "rev-vdW-DF2": [-4.2, -0.2, 2.5], "optB88-vdW": [-4.2, -0.1, 2.5], "spread": [4.0, 3.3, 2.7]}}}, "fastest_reaction_by_r²SCAN+rVV10_at_250_C": {"equation": "HfCl₄ → HfCl₃* + Cl*", "doubts": ["Some of these results are doubtful; see the notes after them."], "sort": "scission of its Hf–Cl bond", "lengths_at_its_top_Å": {"Hf–Cl, parting": 2.64}, "bader_charge_of_the_gas's_atoms_at_its_end_e": -0.39, "reaction_energy_eV": {"r²SCAN+rVV10": -2.23, "rev-vdW-DF2": -1.85, "optB88-vdW": -1.87, "spread": "0.38 eV (17%)"}, "vibrations": "calculated", "log10_prefactor_per_second_at_250_C": 12.3, "notes_on_the_results": {"doubts": ["By r²SCAN+rVV10 at 250 °C its product mostly falls back, so its rate rests on the assumed further step, and would be higher if that is quicker, as when its parts move apart on the metal or one of them desorbs."]}}}, "SiO₂": {"cell": "1.45 nm², 101 atoms before the gas, 1×1 k-points and 540 eV", "whole_molecule": {"held_by": "2 bonds between its Hf and the face's O and 2 hydrogen bonds between its Cl and the face's H", "shortest_distances_Å": {"its Hf to the face's O": 2.32, "its Cl to the face's H": 2.36}, "its_most_stretched_bond": "Hf–Cl, by 6%", "bader_charge_of_the_bound_molecule_e": -0.04, "binding_energy_eV": {"r²SCAN+rVV10": -1.32, "rev-vdW-DF2": -1.03, "optB88-vdW": -1.28, "HSE06-D3(BJ)": -1.36, "ωB97M-V": -1.44, "spread": "0.41 eV (31%)"}, "vibrations": "calculated", "desorption": {"log10_prefactor_per_second_at_250_C": 17.4, "log10_rate_constant_per_second": {"r²SCAN+rVV10": [3.0, 5.7, 7.6], "rev-vdW-DF2": [6.4, 8.5, 9.9], "optB88-vdW": [3.5, 6.2, 8.0], "HSE06-D3(BJ)": [2.5, 5.4, 7.3], "ωB97M-V": [1.6, 4.6, 6.7], "spread": [4.8, 3.9, 3.2]}}}, "fastest_reaction_by_r²SCAN+rVV10_at_250_C": {"equation": "O–H* + HfCl₄ → O–HfCl₃* + HCl", "sort": "exchange of its Cl with the face's O–H", "lengths_at_its_top_Å": {"O–H, parting": 1.39, "H–Cl, forming": 1.43, "Hf–O, forming": 2.1}, "reaction_energy_with_the_by_product_in_the_gas_eV": {"r²SCAN+rVV10": -0.56, "rev-vdW-DF2": -0.43, "optB88-vdW": -0.59, "HSE06-D3(BJ)": -0.66, "ωB97M-V": -0.67, "spread": "0.24 eV (43%)"}, "desorption_barrier_of_the_by_product_eV": {"r²SCAN+rVV10": 0.5, "rev-vdW-DF2": 0.4, "optB88-vdW": 0.49, "HSE06-D3(BJ)": 0.43, "ωB97M-V": 0.49, "spread": "0.10 eV (20%)"}, "vibrations": "calculated", "log10_prefactor_per_second_at_250_C": 12.5}}}, "inhibitor_on_the_clean_surfaces": {"Co(0001)": {"cell": "0.84 nm², 64 atoms before the gas, 3×3 k-points and 540 eV", "whole_molecule": {"held_by": "1 bond between its O and the face's Co", "shortest_distances_Å": {"its O to the face's Co": 2.12}, "bader_charge_of_the_bound_molecule_e": 0.0, "binding_energy_eV": {"r²SCAN+rVV10": -0.78, "rev-vdW-DF2": -0.63, "optB88-vdW": -0.69, "spread": "0.15 eV (19%)"}, "vibrations": "calculated", "desorption": {"log10_prefactor_per_second_at_250_C": 16.1, "log10_rate_constant_per_second": {"r²SCAN+rVV10": [8.0, 9.5, 10.6], "rev-vdW-DF2": [9.8, 11.0, 11.8], "optB88-vdW": [9.0, 10.4, 11.3], "spread": [1.8, 1.5, 1.2]}}}, "fastest_reaction_by_r²SCAN+rVV10_at_250_C": {"equation": "EtOH → OEt* + H*, by O–H scission", "sort": "scission of its O–H bond", "lengths_at_its_top_Å": {"O–H, parting": 1.47}, "bader_charge_of_the_gas's_atoms_at_its_end_e": -0.94, "vibrations": "calculated and estimated", "log10_prefactor_per_second_at_250_C": 12.8}, "other_reactions": [{"equation": "EtOH → C₂H₅O* + H*, by C–H scission"}]}, "SiO₂": {"cell": "1.45 nm², 101 atoms before the gas, 1×1 k-points and 540 eV", "whole_molecule": {"held_by": "1 hydrogen bond between its O and the face's H and 1 hydrogen bond between its H and the face's O", "shortest_distances_Å": {"its O to the face's H": 1.59, "its H to the face's O": 1.91}, "bader_charge_of_the_bound_molecule_e": 0.04, "binding_energy_eV": {"r²SCAN+rVV10": -1.0, "rev-vdW-DF2": -0.98, "optB88-vdW": -1.11, "HSE06-D3(BJ)": -1.01, "ωB97M-V": -0.96, "spread": "0.15 eV (15%)"}, "vibrations": "calculated", "desorption": {"log10_prefactor_per_second_at_250_C": 17.0, "log10_rate_constant_per_second": {"r²SCAN+rVV10": [6.3, 8.3, 9.7], "rev-vdW-DF2": [6.5, 8.5, 9.9], "optB88-vdW": [5.0, 7.3, 8.8], "HSE06-D3(BJ)": [6.1, 8.2, 9.6], "ωB97M-V": [6.7, 8.7, 10.0], "spread": [1.7, 1.4, 1.2]}}}, "fastest_reaction_by_r²SCAN+rVV10_at_250_C": {"equation": "OH* + EtOH → OEt* + H₂O", "doubts": ["Some of these results are doubtful; see the notes after them."], "sort": "condensation of its O–H with the face's O–H group", "lengths_at_its_top_Å": {"O–H, parting": 1.16, "Si–O, forming": 1.79, "H–O, forming": 1.18}, "reaction_energy_with_the_by_product_in_the_gas_eV": {"r²SCAN+rVV10": -0.16, "rev-vdW-DF2": -0.16, "optB88-vdW": -0.21, "HSE06-D3(BJ)": -0.16, "ωB97M-V": -0.19, "spread": "0.05 eV (31%)"}, "desorption_barrier_of_the_by_product_eV": "The products lie under 0.1 eV higher apart than where the path ended, which may be a strained state.", "vibrations": "calculated", "log10_prefactor_per_second_at_250_C": 11.5, "notes_on_the_results": {"doubts": ["A stretch of its way has no located saddle, and a higher one may lie there.", "One of its bonds parts where no saddle was located, so its saddle is that of another stage."]}}, "other_reactions": [{"equation": "EtOH → OEt* + H*, by O–H scission, opening one of the face's Si–O bonds", "notes_on_the_results": {"doubts": ["At 250 °C its product mostly falls back.", "A path with a saddle 0.37 eV lower was passed over, for its poorer product or its other stages."]}}]}}, "inhibitor_layers": {"Co(0001)": {"height_Å": 4.5, "bonds_to_the_face": {"O–Co": {"for_each_molecule": 3.0, "mean_Å": 2.0}}, "share_of_the_face_hidden_from_above": 0.95, "widest_opening_from_above_Å": 0.4, "widest_opening_with_one_missing_Å": 2.7, "energy_of_adding_the_first_eV": {"r²SCAN+rVV10": -1.08, "rev-vdW-DF2": -0.83, "optB88-vdW": -0.92, "spread": "0.25 eV (23%)"}, "loss_by_heat": {"equation": "C₂H₅O* → C₂H₄O + H*", "doubts": ["Some of these results are doubtful; see the notes after them."], "reaction_energy_with_the_by_product_in_the_gas_eV": {"r²SCAN+rVV10": 1.37, "rev-vdW-DF2": 1.07, "optB88-vdW": 1.22, "spread": "0.30 eV (22%)"}, "vibrations": "calculated", "log10_rate_per_molecule_per_second": {"r²SCAN+rVV10": [3.2, 5.1, 6.4], "rev-vdW-DF2": [3.4, 5.2, 6.5], "optB88-vdW": [2.0, 4.2, 5.6], "spread": [1.4, 1.0, 0.9]}, "notes_on_the_results": {"doubts": ["The layer is crowded, in that its weakest molecule gains 0.6 eV less than a lone one in r²SCAN+rVV10. Any one molecule's loss can relieve that, so a fast loss may only thin the layer."]}}, "loss_by_H₂O": {"equation": "C₂H₅O* + H₂O → EtOH + OH*", "doubts": ["Some of these results are doubtful; see the notes after them."], "reaction_energy_with_the_by_product_in_the_gas_eV": {"r²SCAN+rVV10": 0.45, "rev-vdW-DF2": 0.55, "optB88-vdW": 0.64, "spread": "0.19 eV (42%)"}, "vibrations": "calculated", "log10_rate_per_molecule_per_second": {"r²SCAN+rVV10": [-1.3, -0.8, -0.4], "rev-vdW-DF2": [-1.8, -1.2, -0.7], "optB88-vdW": [-1.3, -0.8, -0.4], "spread": [0.5, 0.4, 0.3]}, "notes_on_the_results": {"doubts": ["This is of H₂O's binding. The face has rearranged under the bound molecule, in that 1 of its Co–O bonds parted. The binding includes that, and no barrier to it was searched for.", "The layer is crowded, in that its weakest molecule gains 0.6 eV less than a lone one in r²SCAN+rVV10. Any one molecule's loss can relieve that, so a fast loss may only thin the layer."]}}}, "SiO₂": {"form": "a layer of C₂H₅O from EtOH, held by O–Si bonds, in place of some of the face's OH (EtOH + OH* → C₂H₅O* + H₂O)", "molecules_in_the_cell": 5, "molecules_per_nm2": 3.4, "height_Å": 2.1, "bonds_to_the_face": {"O–Si": {"for_each_molecule": 1.0, "mean_Å": 1.61}}, "hydrogen_bonds": {"the face's O–H to its O": {"for_each_molecule": 0.2, "mean_Å": 2.04}}, "share_of_the_face_hidden_from_above": 0.62, "widest_opening_from_above_Å": 4.2, "widest_opening_with_one_missing_Å": 4.8, "face's_protons_left_in_the_cell": {"O–H": 1}, "energy_of_adding_the_first_eV": {"r²SCAN+rVV10": -0.2, "rev-vdW-DF2": -0.21, "optB88-vdW": -0.29, "HSE06-D3(BJ)": -0.23, "ωB97M-V": -0.24, "spread": "0.09 eV (45%)"}, "loss_by_heat": {"equation": "C₂H₅O* + H* → EtOH", "doubts": ["Some of these results are doubtful; see the notes after them."], "reaction_energy_with_the_by_product_in_the_gas_eV": {"r²SCAN+rVV10": 2.22, "rev-vdW-DF2": 2.04, "optB88-vdW": 2.22, "HSE06-D3(BJ)": 2.13, "ωB97M-V": 2.23, "spread": "0.19 eV (9%)"}, "vibrations": "calculated", "log10_rate_per_molecule_per_second": {"r²SCAN+rVV10": [-8.2, -3.4, -0.4], "rev-vdW-DF2": [-6.0, -1.8, 0.8], "optB88-vdW": [-8.2, -3.4, -0.2], "HSE06-D3(BJ)": [-7.1, -2.7, 0.0], "ωB97M-V": [-8.3, -3.6, -0.7], "spread": [2.3, 1.8, 1.5]}, "notes_on_the_results": {"doubts": ["Another proposed path, which might be lower, came to nothing in DFT.", "The step C₂H₅O* + H* → EtOH uses up a cell's 1 remaining acidic H, so by itself it can take at most 1 of its 5 molecules, and only thins the layer."]}}, "loss_by_H₂O": {"equation": "C₂H₅O* + H₂O → EtOH + OH*", "doubts": ["Some of these results are doubtful; see the notes after them."], "reaction_energy_with_the_by_product_in_the_gas_eV": {"r²SCAN+rVV10": 0.12, "rev-vdW-DF2": 0.15, "optB88-vdW": 0.23, "HSE06-D3(BJ)": 0.16, "ωB97M-V": 0.18, "spread": "0.11 eV (92%)"}, "vibrations": "calculated", "log10_rate_per_molecule_per_second": {"r²SCAN+rVV10": [-9.5, -7.3, -5.9], "rev-vdW-DF2": [-9.6, -7.4, -5.9], "optB88-vdW": [-9.4, -7.3, -5.8], "HSE06-D3(BJ)": [-11.0, -8.6, -6.9], "ωB97M-V": [-10.9, -8.4, -6.8], "spread": [1.6, 1.3, 1.1]}, "notes_on_the_results": {"doubts": ["Another proposed path, which might be lower, came to nothing in DFT."]}}, "notes_on_the_results": {"doubts": ["By r²SCAN+rVV10 this form wouldn't be taken up in 100 s at 100 Pa and then stay for a second, between 100 and 300 °C, so the layer may not form."]}}}, "precursor_on_a_full_layer": {"Co(0001)": {"note": "These take the layer as given, though r²SCAN+rVV10 doesn't show it to stay at 150 or 250 or 350 °C.", "doubts": ["Some of these results are doubtful; see the notes after them."], "whole_molecule": {"held_by": "no bond or hydrogen bond, going by distances", "shortest_distances_Å": {"its Hf to an inhibitor's H": 2.73}, "height_of_its_Hf_above_the_undisturbed_layer's_highest_heavy_atom_Å": 3.2, "bader_charge_of_the_bound_molecule_e": -0.03, "binding_energy_eV": {"r²SCAN+rVV10": -0.38, "rev-vdW-DF2": -0.32, "optB88-vdW": -0.49, "spread": "0.17 eV (45%)"}, "vibrations": "estimated", "desorption": {"log10_rate_constant_per_second": {"r²SCAN+rVV10": ["at once", "at once", "at once"], "rev-vdW-DF2": ["at once", "at once", "at once"], "optB88-vdW": [12.0, 12.9, "at once"]}}}, "notes_on_the_results": {"doubts": ["The whole precursor also has a lower state between the inhibitors. In r²SCAN+rVV10 it lies at -1.21 eV from the gas, and a held structure on that way in at -0.05. The rates don't wait in it, and so may be too high where it's cool."]}}, "SiO₂": "It wasn't calculated, since this layer isn't shown to stay at any of these temperatures, by any of the methods."}, "precursor_on_a_layer_with_one_molecule_missing": {"Co(0001)": {"note": "These take the layer as given, though r²SCAN+rVV10 doesn't show it to stay at 150 or 250 or 350 °C.", "doubts": ["Some of these results are doubtful; see the notes after them."], "whole_molecule": {"held_by": "no bond or hydrogen bond, going by distances", "shortest_distances_Å": {"its Hf to an inhibitor's H": 2.93}, "height_of_its_Hf_above_the_undisturbed_layer's_highest_heavy_atom_Å": 3.0, "bader_charge_of_the_bound_molecule_e": -0.01, "binding_energy_eV": {"r²SCAN+rVV10": -0.37, "rev-vdW-DF2": -0.29, "optB88-vdW": -0.45, "spread": "0.16 eV (43%)"}, "vibrations": "estimated", "desorption": {"log10_rate_constant_per_second": {"r²SCAN+rVV10": ["at once", "at once", "at once"], "rev-vdW-DF2": ["at once", "at once", "at once"], "optB88-vdW": [12.4, "at once", "at once"]}}}, "fastest_reaction_by_r²SCAN+rVV10_at_250_C": {"doubts": ["Some of these results are doubtful; see the notes after them."], "sort": "an attack at the O that anchors the inhibitor, with a ligand going to the face's Co", "reaction_energy_with_the_by_product_in_the_gas_eV": {"r²SCAN+rVV10": -0.84, "rev-vdW-DF2": -0.89, "optB88-vdW": -0.8, "spread": "0.09 eV (11%)"}, "desorption_barrier_of_the_by_product_eV": {"r²SCAN+rVV10": 0.99, "rev-vdW-DF2": 0.69, "optB88-vdW": 0.95, "spread": "0.30 eV (30%)"}, "vibrations": "estimated", "log10_prefactor_per_second_at_250_C": 12.4, "notes_on_the_results": {"doubts": ["A constrained structure stands in for its transition state, so its rate is rough.", "Its top is a structure with the whole precursor held where its way in between the inhibitors was hardest in the learned potential. That top, and so the barrier, are those of getting in between the inhibitors, and not of the change in bonds.", "The search met a form of the layer that lies 0.18 eV below the one that it was given, and its energies count from that.", "Other bonds changed too, or an inhibitor was pushed up, and the energies include that."]}}, "notes_on_the_results": {"doubts": ["The whole precursor also has a lower state between the inhibitors. In r²SCAN+rVV10 it lies at -1.45 eV from the gas, and a held structure on that way in at -0.07. The rates don't wait in it, and so may be too high where it's cool.", "The search met a form of the layer that lies 0.18 eV below the one that it was given, and its energies count from that."]}}, "SiO₂": "It wasn't calculated, since this layer isn't shown to stay at any of these temperatures, by any of the methods."}, "comparison": {"about": "These are calculated steps on ideal slabs, and no forecast of whether or where a film grows, even where the methods agree. A rule that we built on such steps called 22 of 50 published cases of selective deposition rightly (44%), where always saying “no selectivity” gets 25. What follows comes from the same states as the rates above. The precursor's uptake is how often an empty site gains it for at least a second. Where the bound molecule stays that long, every collision is assumed to count, less any that a calculated saddle before that state turns back. Otherwise it's the collisions times the chance of its likeliest reaction that leaves its central atom there. It has a range where a product can fall back or carry that atom off, or where the whole molecule, if it ignored its neighbours, would fill most sites but leaves within a second, as the further step that uses that state up takes a second or no time. Where r²SCAN+rVV10 has a by-product leave within that second, its calculated exit is the further step, and gives no range. By our own criterion the inhibitor stays where a lone molecule takes the layer's form within 100 s at 100 Pa, and then can't return to the gas within a second. A form that loses an H to a metal, or an acidic one to a bare metallic nitride's N or a metal's adsorbed O (whose hop to the metal is assumed), stays instead unless it's over 0.2 eV uphill in free energy, with that H adsorbed or gone as H₂ at 0.1 Pa, and always where we lack the H's energy. The layer is then taken to be complete, unless heat removes one of its molecules, or takes one over the top of a scission on a metal (other than a β hydrogen's), within a second, which may only thin it, and the precursor then has no rate. Nor has it where a form that wouldn't last crosses such a top, or loses one of two fragments other than H, sooner than it returns to the gas. Otherwise, where no form stays the surface is taken to be clean, though a few molecules may still break there, and where only another form does, whose layer wasn't calculated, the precursor has no rate. A layer is full by our own cut-off on what a further molecule gains, and a missing molecule's site is as it was before the inhibitor came. Further bonds, cross-links and reactions of a molecule's leftover ligands are left out, and only a few sorts of loss were searched. A form that has given off a by-product is assumed not to return, though on a hydroxylated oxide it might, by taking a neighbouring OH's proton.", "the_inhibitor's_fate": {"Co(0001)": {"r²SCAN+rVV10": ["thins or decomposes", "thins or decomposes", "thins or decomposes"], "rev-vdW-DF2": ["thins or decomposes", "thins or decomposes", "thins or decomposes"], "optB88-vdW": ["thins or decomposes", "thins or decomposes", "thins or decomposes"]}, "SiO₂": {"r²SCAN+rVV10": ["reacts too slowly to stay", "reacts too slowly to stay", "reacts too slowly to stay"], "rev-vdW-DF2": ["reacts too slowly to stay", "reacts too slowly to stay", "reacts too slowly to stay"], "optB88-vdW": ["reacts too slowly to stay", "reacts too slowly to stay", "reacts too slowly to stay"], "HSE06-D3(BJ)": ["reacts too slowly to stay", "reacts too slowly to stay", "reacts too slowly to stay"], "ωB97M-V": ["reacts too slowly to stay", "reacts too slowly to stay", "reacts too slowly to stay"]}}, "log10_of_the_precursor's_uptake_on_Co(0001)_over_that_on_SiO₂": {"without the inhibitor": {"r²SCAN+rVV10": [0.0, 0.0, 0.0], "rev-vdW-DF2": [0.1, 0.4, "-1.3 to 1.0"], "optB88-vdW": [0.0, 0.0, "-2.0 to 0.1"], "spread": [0.1, 0.4, 2.0]}}, "at_250_C": {"the inhibitor": "By r²SCAN+rVV10, on Co(0001) the inhibitor thins or decomposes, and on SiO₂ it reacts too slowly to stay. On Co(0001) heat removes a better-held molecule of the layer in about 10^-5 s (C₂H₅O* → C₂H₄O + H*, +1.4 eV), which may only thin it, as it's crowded. What that leaves can differ from the calculated gap. On Co(0001) H₂O removes a better-held molecule of the layer in about 10^1 s (C₂H₅O* + H₂O → EtOH + OH*, +0.4 eV), which may only thin it, as it's crowded. What that leaves can differ from the calculated gap. On SiO₂ the inhibitor would react in about 10^2.5 s, so a longer dose or a slightly lower barrier would leave some of it.", "without the inhibitor": "By r²SCAN+rVV10, on Co(0001) the precursor binds by 2.2 eV and stays, and is assumed to be taken up at every collision, which is an upper limit, as any barrier on its way in is left out. On SiO₂ the precursor is taken up by reacting (O–H* + HfCl₄ → O–HfCl₃* + HCl), at about 10^4 s⁻¹. Its calculated uptake is within tenfold on the two by all 3 methods. It's over 1 s⁻¹ on both by all 3 methods."}}, "run_times": {"about": "Measured hours of all the calculations that this pair draws on, most of which other records share. A card is a GPU.", "programs": ["dft", "dft", "PET-MAD-S 1.6.0", "PET-OMat-S 1.0.0", "simple-dftd3 1.7"], "r²SCAN+rVV10": {"core_hours": 3281.28}, "rev-vdW-DF2": {"core_hours": 207.05}, "optB88-vdW": {"core_hours": 185.0}, "HSE06-D3(BJ)": {"core_hours": 0.42, "card_hours": 0.12}, "ωB97M-V": {"core_hours": 1.17, "card_hours": 0.24}, "searches, and other runs": {"core_hours": 885.38, "card_hours": 0.21}}}